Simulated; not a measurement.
{"reaction": "HfCl3(dmp) → HfCl3 + dmp", "what": "Loss of dmp from trichloro(3-dimethylaminopropyl)hafnium as a radical, in the gas", "ligands": {"dmp": "3-dimethylaminopropyl"}, "about": "Each species is calculated as one uncharged molecule in vacuum, in its lowest form found, whatever its form in a real solid, liquid or vapour. Molecules are chosen to fill series, and some have never been made.", "series": ["Loss of dmp from MCl3(dmp) as a radical, in the gas", "Loss of X from HfCl3X as a radical, in the gas"], "method": {"program": "The DFT code, in Gaussian basis sets, with all electrons and scalar relativity (X2C).", "structures": "Shapes, conformers and spins were searched with the learned potential OrbMol-v2. The lowest few of each spin were then relaxed in PBE0-D3(BJ), which also gave the harmonic vibrations. That used x2c-TZVPPall on C and H, and the energies' basis on other atoms.", "energies": "Single points on those structures, each with a search for lower electronic states, in x2c-TZVPPall (quadruple zeta from K on) with added diffuse functions, and with no counterpoise correction. Open shells are unrestricted, and so is a singlet where that lowers it. Each species has the spin that is lowest in ωB97M-V, which is the main method. ωB97M(2) is a double hybrid. Its second-order term can fail badly for a partly filled d shell, above all in the first row.", "CCSD(T)": "On restricted Hartree–Fock orbitals, in x2c-TZVPPall, plus MP2's change on going to x2c-QZVPPall with added diffuse functions. Hf to Hg instead have cc-pwCVTZ-PP and cc-pwCVQZ-PP, with core potentials. The valence is correlated, with any shells just under it, and the rest is frozen. It isn't extrapolated to a complete basis.", "thermal_terms": "An ideal gas at 1 bar, of rigid rotors with PBE0-D3(BJ)'s unscaled harmonic vibrations. The entropy of modes under about 100 cm⁻¹ is damped by Grimme's formula. Only one conformer counts, so entropies and free energies of floppy molecules are rough. All the methods share these terms, and the spin–orbit shift.", "charges_and_bond_orders": "Intrinsic charges and spin populations come from the DFT code's own form of intrinsic atomic orbitals, and bond orders are Wiberg–Mayer indices in similar orbitals.", "spin_orbit_coupling": "Its shift is that of self-consistent two-component PBE0, in a triple-zeta basis with spin–orbit core potentials on heavy atoms. A light degenerate radical has its first-order lowering instead, and a free F, Cl or Br atom has its hydride's shift plus that lowering (an atom's from the DFT code's built-in PBE atom)."}, "check_against_measurements": "This reaction counts as unchecked, as the check had too few cases like it. On 30 measured transition metals' bond enthalpies (nearly all to F, Cl or methyl, and none of them to Zr or Hf), ωB97M-V is off by a mean of 18 kJ/mol (4.8%), and passes the marks that were set beforehand.", "check_of_the_search": "Of 139 random reactions that were searched again, with 2.5 times the effort and other random starts, 0 of 263 species and 2 of 32 saddles came out over 4 kJ/mol lower. The largest fall in a barrier was 41 kJ/mol (13%). The reaction enthalpies moved by a mean of 0.1 kJ/mol (0.04%). That leaves out 1 whose repeat hadn't ended.", "products_less_reactants": {"enthalpy_at_298_K_kJ_per_mol": {"ωB97M-V": 400.1, "PBE0-D3(BJ)": 381.4, "r²SCAN-D4": 367.5, "ωB97M(2)": 408.9, "CCSD(T)": 403.2}, "agreement": "The 5 values agree on its sign. They span 41 kJ/mol, or 10% of ωB97M-V's.", "its_parts_kJ_per_mol": {"ωB97M-V electronic energy": 413.6, "spin–orbit shift": -0.5, "PBE0-D3(BJ) zero-point energy": -16.3, "heating to 298 K": 3.3}, "PBE0-D3(BJ)_entropy_at_298_K_J_per_mol_K": 218, "ωB97M-V_Gibbs_energy_at_1_bar_kJ_per_mol": {"298 K": 335, "500 K": 291, "700 K": 248}, "D3(BJ)_dispersion's_part_of_PBE0's_value_kJ_per_mol": 30.1}, "the_broken_bond_in_PBE0-D3(BJ)": {"ligand": "dmp", "binds": "by 2 of its 2 possible donor atoms", "distances_Å": {"Hf–C": 2.215, "Hf–N": 2.42}, "sum_of_those_bonds'_orders": 1.15, "ligand's_intrinsic_charge_e": -0.16, "ligand's_Bader_charge_e": -0.44, "electronic_energy_to_part_the_unrelaxed_fragments_kJ_per_mol": 498, "their_relaxation_afterwards_kJ_per_mol": {"the rest": -48, "the ligand": -55}}, "ceilings_on_the_rate": {"method": "A rough ceiling, as no path was searched: the equilibrium constant, times the rate at which the two products would rejoin if every collision of hard spheres 5 Å across did so, and at most kT/h. A barrier to rejoining, a change of spin or the need to line up makes the real rate lower, perhaps by powers of ten. It's the forward rate alone, in the high-pressure limit, so a small molecule at a reactor's pressure can be far slower, and a surface far faster. The rates aren't checked against measurements, and an error of 10 kJ/mol changes one 8-fold at 300 °C. The methods share their entropies, whose error can be tenfold too, and isn't in the spread.", "200 °C": {"log10_of_the_rate_per_s": {"ωB97M-V": -23.1, "PBE0-D3(BJ)": -21.0, "r²SCAN-D4": -19.5, "ωB97M(2)": -24.1, "CCSD(T)": -23.5}, "spread_across_methods_in_powers_of_ten": 4.6, "in_ωB97M-V": {"set_by": "the products' parting", "ΔH_kJ_per_mol": 399, "log10_of_the_prefactor_of_exp(−ΔH/RT)_per_s": 20.9}}, "300 °C": {"log10_of_the_rate_per_s": {"ωB97M-V": -15.5, "PBE0-D3(BJ)": -13.8, "r²SCAN-D4": -12.5, "ωB97M(2)": -16.3, "CCSD(T)": -15.7}, "spread_across_methods_in_powers_of_ten": 3.8, "in_ωB97M-V": {"set_by": "the products' parting", "ΔH_kJ_per_mol": 398, "log10_of_the_prefactor_of_exp(−ΔH/RT)_per_s": 20.8}}, "400 °C": {"log10_of_the_rate_per_s": {"ωB97M-V": -10.1, "PBE0-D3(BJ)": -8.7, "r²SCAN-D4": -7.6, "ωB97M(2)": -10.8, "CCSD(T)": -10.3}, "spread_across_methods_in_powers_of_ten": 3.2, "in_ωB97M-V": {"set_by": "the products' parting", "ΔH_kJ_per_mol": 397, "log10_of_the_prefactor_of_exp(−ΔH/RT)_per_s": 20.7}}}, "species": [{"species": "HfCl3(dmp)", "name": "trichloro(3-dimethylaminopropyl)hafnium", "formula": "C5H12Cl3HfN", "spin": "singlet", "starts_relaxed": {"by the learned potential": 24, "by DFT, until clearly higher": 1}, "in_PBE0-D3(BJ)": {"bonds_to_the_centre": [{"ligand": "Cl", "count": 2, "distances_Å": {"Hf–Cl": 2.344}, "bond_order": 1.0, "relaxed_force_constant_N_per_m": 219, "ligand's_intrinsic_charge_e": -0.35}, {"ligand": "Cl", "count": 1, "distances_Å": {"Hf–Cl": 2.363}, "bond_order": 0.93, "relaxed_force_constant_N_per_m": 198, "ligand's_intrinsic_charge_e": -0.39}, {"ligand": "dmp", "count": 1, "binds": "by 2 of its 2 possible donor atoms", "distances_Å": {"Hf–C": 2.215, "Hf–N": 2.42}, "sum_of_those_bonds'_orders": 1.15, "ligand's_intrinsic_charge_e": -0.16}], "angles_degrees": {"C–Hf–Cl": [91, 109, 126], "C–Hf–N": [74], "Cl–Hf–Cl": [99, 103, 120], "Cl–Hf–N": [85, 89, 164]}, "centre's_charge_e": {"intrinsic": 1.28, "Bader": 2.41}, "dipole_moment_D": 6.09, "highest_filled_level_eV": -7.41, "orbital_gap_eV": 6.17, "zero_point_energy_kJ_per_mol": 451.1, "entropy_at_298_K_J_per_mol_K": 499, "strongest_harmonic_infrared_bands_[cm⁻¹,km/mol]": [[341, 46], [356, 128], [3010, 31], [3028, 84], [3055, 46]], "atoms_Å": "Hf 0.000 0.000 0.000; Cl 2.247 0.536 0.399; Cl -0.923 2.066 -0.618; Cl -0.533 -0.935 2.104; C 0.536 -1.121 -1.834; C -0.628 -1.681 -2.650; C -1.933 -1.045 -2.211; N -2.040 -1.074 -0.737; C -2.105 -2.468 -0.275; C -3.266 -0.390 -0.310; H 1.026 -0.299 -2.381; H 1.327 -1.859 -1.677; H -0.505 -1.512 -3.723; H -0.691 -2.765 -2.530; H -1.961 0.006 -2.513; H -2.808 -1.542 -2.650; H -1.153 -2.971 -0.430; H -2.330 -2.485 0.787; H -2.886 -3.006 -0.824; H -3.279 0.623 -0.706; H -4.149 -0.930 -0.670; H -3.296 -0.346 0.778"}}, {"species": "HfCl3", "name": "hafnium trichloride", "formula": "Cl3Hf", "spin": "doublet", "⟨S²⟩_in_ωB97M-V": 0.751, "starts_relaxed": {"by the learned potential": 16, "by DFT, until clearly higher": 5}, "in_PBE0-D3(BJ)": {"bonds_to_the_centre": [{"ligand": "Cl", "count": 3, "distances_Å": {"Hf–Cl": 2.307}, "bond_order": 1.06, "relaxed_force_constant_N_per_m": 251, "ligand's_intrinsic_charge_e": -0.33}], "angles_degrees": {"Cl–Hf–Cl": [120]}, "centre's_charge_e": {"intrinsic": 1.0, "Bader": 1.93}, "centre's_intrinsic_spin_population": 1.05, "dipole_moment_D": 0.0, "highest_filled_level_eV": -6.13, "orbital_gap_eV": 3.63, "zero_point_energy_kJ_per_mol": 8.3, "entropy_at_298_K_J_per_mol_K": 347, "strongest_harmonic_infrared_bands_[cm⁻¹,km/mol]": [[393, 173]], "atoms_Å": "Hf 0.000 0.000 0.000; Cl 0.525 -2.243 0.124; Cl -2.089 0.659 -0.722; Cl 1.567 1.585 0.594"}}, {"species": "dmp", "name": "3-dimethylaminopropyl radical", "formula": "C5H12N", "smiles": "[CH2]CCN(C)C", "spin": "doublet", "⟨S²⟩_in_ωB97M-V": 0.753}], "run_times": ["search over shapes, conformers and spins, with the learned potential OrbMol-v2, 3 runs (4 to 22 atoms): 13 to 150 s each on 4 vCPUs (AMD EPYC).", "PBE0-D3(BJ) relaxations and vibrations, in the DFT code (22 atoms): 340 s on 16 vCPUs (AMD EPYC).", "single points in four functionals, with PBE0's charges and bond orders, in the DFT code (22 atoms): 158 s on 16 vCPUs (AMD EPYC).", "PBE0-D3(BJ) relaxations and vibrations, in the DFT code (4 atoms): 500 s on 4 vCPUs (AMD EPYC).", "single points in four functionals, with PBE0's charges and bond orders, in the DFT code (4 atoms): 69 s on 4 vCPUs (AMD EPYC).", "PBE0-D3(BJ) relaxations and vibrations, in the DFT code (18 atoms): 72 s on 8 vCPUs (AMD EPYC).", "single points in four functionals, with PBE0's charges and bond orders, in the DFT code (18 atoms): 45 s on 8 vCPUs (AMD EPYC).", "PBE0 single points without and with spin–orbit coupling, in the DFT code (22 atoms): 45 s on 8 vCPUs (AMD EPYC).", "CCSD(T) in a triple-zeta basis, and MP2 in a quadruple-zeta one, in the DFT code (22 atoms): 33 s on one H200.", "PBE0 single points without and with spin–orbit coupling, in the DFT code, 2 runs (4 to 18 atoms): 28 to 68 s each on 4 vCPUs (AMD EPYC).", "CCSD(T) in a triple-zeta basis, and MP2 in a quadruple-zeta one, in the DFT code (4 atoms): 118 s on 8 vCPUs (AMD EPYC).", "CCSD(T) in a triple-zeta basis, and MP2 in a quadruple-zeta one, in the DFT code (18 atoms): 506 s on 16 vCPUs (AMD EPYC).", "PBE0-D3(BJ) single points of the two unrelaxed fragments, in the DFT code (4 atoms): 12 s on 8 vCPUs (AMD EPYC)."]}